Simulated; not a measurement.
{"material": "amorphous SiO₂/largely crystalline HfO₂ with an oxide layer of 50% V and 50% Y", "family": "dipole layers between amorphous silica and largely crystalline hafnia", "design": {"dopant": "V", "codopant": "Y", "share": 50}, "added_cations_1e14_per_cm2": {"V": 3.63, "Y": 3.63}, "method": "Learned potentials made this structure. NEP89 quenched the two films, and PET-MAD relaxed them, and then, with every mass set to 25 u, melted the middle of the stack at 5000 K, held it at 3200 K for 4.5 ps, cooled it to 1400 K in 9 ps and then to 100 K, and relaxed it. r²SCAN at 500 eV (PAW, Γ point, dipole correction) then relaxed it for up to 12 steps, towards 0.12 eV/Å. Atoms tagged 0 stayed where the potentials put them, and those tagged 2 moved as one body. The undoped stacks' and crystalline oxides' values were calculated beforehand in the DFT code, with the same PAW files. A threshold shift is the vacuum step of a blank, which is the same stack with a layer of HfO₂, less this stack's.", "check_against_measurements": "This method missed its check: for six elements, differences between mean shifts were 0.32 V off, where 0.25 was allowed and predicting no change gives 0.44. That supports a large change's direction, and not its size. The other quantities are unchecked. No measured shift was compared for V. Measured with Y alone, in other stacks: −0.14 V for 0.1 nm of its oxide, and −0.22 V for 0.7 nm (Zheng et al., IEEE Transactions on Electron Devices, 2022).", "limits": "There is no silicon channel, gate metal or fixed charge, and the layer was put at the interface by hand. The potentials have no explicit long-range electrostatics. PET-MAD's energies favour large dipoles more than r²SCAN's do, so it probably exaggerates differences between layers. The slab's free faces can set its gap. The melt's height is fixed by an assumed volume for each oxide, which the added thickness mostly repeats.", "note": "This is one small glass. Its step scatters from glass to glass by 0.6 to 1.2 V, depending on the layer, so only the mean of many is a prediction. A state's shares are as the DFT code divides it among the atoms, and another division would give other shares.", "zero_of_the_shifts": "The blank only adds HfO₂ to HfO₂, which should shift nothing, yet its vacuum step lies 0.26 ± 0.05 V from that of the stack with no layer, for an unknown cause. So the zero of these shifts is unsure by about that much, and those from the blank were mostly more negative than the measured ones. This layer's mean shift is negative from the blank and positive from the stack with no layer, so the calculation doesn't show which way it moves a threshold.", "threshold_shift_of_all_cells_V": {"mean": -0.261, "standard_error": 0.068, "cells": 127, "mean_from_the_stack_with_no_layer": 0.007}, "r2SCAN": {"vacuum_step_hafnia_less_silica_eV": -0.112, "slab_gap_eV": 0.586, "highest_filled_state_shares": {"O": 0.95, "Si": 0.0, "Hf": 0.05, "V": 0.0, "Y": 0.0}, "lowest_empty_state_shares": {"O": 0.23, "Si": 0.03, "Hf": 0.0, "V": 0.74, "Y": 0.0}, "threshold_shift_V": -1.71, "largest_force_left_eV_per_angstrom": 0.08, "dopants": {"V": {"effective_coordination_number": 3.8, "oxygen_bond_angstrom": 1.719, "share_of_its_oxygens_on_Si": 0.44, "share_of_its_oxygens_on_Hf": 0.25}, "Y": {"effective_coordination_number": 5.13, "oxygen_bond_angstrom": 2.268, "share_of_its_oxygens_on_Si": 0.2, "share_of_its_oxygens_on_Hf": 0.65}}, "Si_O_Si_bridges": 41, "oxygens_on_one_Si": 14, "O_O_bonds": 0}, "structure_from_the_learned_potentials": {"cell_angstrom": [10.5, 10.5, 30.0], "elements": "O O Si O O O O O O Si Si Si Si O O Si O Si O O O Si Si O O Si O O Si O O O O Si O Si Si O O Si O O O O O O O O Si O O O Si O O O O Si Si Si Si O Si Si O O O O O Si O O Hf O O Hf O Hf Hf O O O Hf Hf O O Hf O Hf O Hf O O O Hf O Hf O O O O O Hf O O O O O O O O O O O O O O O O Hf O O Hf Hf O O O Hf O O Hf Hf O O O Hf O O Hf Hf O Hf Hf Hf V O O Y O Y O O V O O Y O Y O O O O V O O O V O", "tags": "110010010100100011101110111010101001111001101001011001010110000100111010212121212121211122222212111112212222111211112111111211222211222212212122111111111111111111111111", "positions_angstrom": [[0.09, 4.719, 11.875], [4.258, 8.69, 10.026], [0.344, 5.976, 6.371], [9.718, 9.804, 5.56], [4.931, 4.644, 10.587], [4.152, 6.838, 8.058], [7.251, 0.693, 5.444], [0.496, 5.388, 15.201], [0.529, 8.757, 7.678], [7.28, 8.583, 13.002], [0.458, 9.596, 9.05], [3.5, 6.407, 6.631], [3.888, 5.442, 11.538], [6.832, 5.11, 6.921], [0.654, 3.058, 8.103], [5.507, 4.121, 6.79], [7.008, 0.058, 9.866], [9.527, 7.976, 10.976], [7.374, 5.218, 9.251], [6.113, 8.684, 8.064], [2.496, 2.421, 9.886], [6.118, 4.137, 9.566], [0.188, 6.812, 15.877], [4.323, 5.068, 6.174], [3.067, 8.548, 12.294], [2.916, 9.172, 10.821], [1.308, 2.87, 13.162], [5.189, 3.599, 8.298], [0.984, 2.104, 9.359], [5.562, 2.706, 5.918], [8.539, 2.466, 15.627], [8.28, 10.356, 7.647], [8.07, 9.8, 13.709], [6.818, 10.139, 8.33], [4.544, 0.043, 5.528], [3.42, 1.623, 10.991], [2.878, 3.242, 13.496], [5.755, 8.967, 12.607], [9.681, 9.266, 10.024], [5.759, 1.071, 6.081], [3.595, 9.379, 7.678], [2.433, 5.974, 10.8], [6.917, 2.848, 10.134], [9.48, 6.137, 7.301], [6.25, 1.945, 14.53], [8.721, 3.647, 7.651], [3.735, 7.748, 5.669], [1.626, 8.805, 9.915], [0.486, 8.895, 6.044], [0.087, 2.385, 10.685], [10.002, 6.635, 10.052], [1.92, 6.02, 6.849], [4.563, 8.34, 8.482], [9.265, 2.539, 12.896], [1.916, 9.595, 5.599], [4.758, 6.649, 12.104], [0.292, 7.362, 5.475], [4.464, 8.005, 12.953], [6.43, 1.377, 10.624], [8.717, 0.44, 6.176], [3.476, 9.358, 6.05], [0.119, 4.393, 5.892], [10.071, 3.192, 6.886], [0.064, 3.061, 12.17], [9.642, 1.796, 6.174], [0.574, 0.648, 8.674], [2.641, 0.228, 11.086], [10.165, 6.256, 17.323], [3.638, 2.197, 12.48], [8.234, 5.179, 7.788], [8.111, 8.036, 11.688], [5.866, 0.78, 7.677], [6.56, 5.822, 23.029], [4.298, 7.838, 14.51], [4.812, 6.935, 22.738], [6.612, 6.857, 19.159], [6.559, 4.449, 24.502], [4.686, 4.103, 20.341], [1.313, 3.158, 24.13], [10.118, 8.287, 20.722], [3.062, 4.449, 24.5], [8.353, 8.007, 18.927], [8.312, 8.408, 24.125], [7.969, 1.291, 13.698], [1.314, 9.663, 22.543], [10.066, 0.324, 20.915], [8.237, 4.167, 20.388], [9.985, 5.526, 20.882], [3.06, 5.822, 23.027], [3.061, 9.699, 24.501], [10.062, 0.575, 23.025], [10.061, 4.451, 24.502], [3.062, 2.008, 24.556], [6.562, 7.258, 24.554], [1.308, 9.444, 20.463], [1.313, 4.413, 22.546], [10.012, 6.812, 19.266], [6.458, 3.015, 20.431], [6.544, 8.269, 20.638], [6.416, 1.364, 17.106], [8.282, 5.502, 18.905], [8.31, 4.413, 22.547], [8.312, 3.158, 24.129], [1.112, 0.24, 18.892], [10.062, 2.01, 24.554], [3.061, 7.258, 24.552], [4.812, 1.686, 22.739], [10.062, 7.261, 24.553], [6.608, 0.286, 20.898], [0.154, 10.382, 16.567], [1.37, 5.627, 19.113], [8.31, 9.663, 22.541], [10.033, 2.993, 20.681], [4.93, 0.325, 18.99], [1.199, 8.195, 18.667], [3.032, 0.258, 20.855], [8.311, 6.937, 22.738], [2.89, 3.003, 20.486], [3.14, 5.525, 20.895], [6.652, 1.455, 19.133], [3.02, 8.266, 20.556], [8.385, 2.82, 18.688], [9.99, 1.583, 19.23], [6.561, 0.572, 23.029], [4.434, 3.051, 18.476], [6.599, 5.558, 20.859], [10.061, 9.701, 24.495], [1.313, 8.408, 24.126], [4.811, 9.66, 22.544], [1.313, 1.69, 22.738], [8.328, 9.388, 20.454], [1.249, 4.139, 20.428], [4.812, 4.411, 22.544], [6.562, 2.008, 24.555], [6.562, 9.699, 24.5], [4.812, 8.406, 24.128], [4.836, 8.087, 18.786], [8.311, 1.689, 22.738], [3.061, 0.572, 23.03], [3.094, 6.755, 19.183], [1.311, 6.938, 22.737], [4.801, 9.434, 20.426], [10.061, 5.823, 23.03], [4.812, 3.157, 24.127], [0.73, 6.148, 11.218], [3.204, 3.312, 15.048], [9.302, 7.638, 15.418], [4.021, 4.419, 16.779], [3.334, 6.502, 17.134], [9.9, 4.107, 16.678], [8.34, 0.29, 18.977], [1.279, 8.013, 15.995], [6.816, 2.561, 16.001], [4.859, 5.549, 18.946], [6.074, 4.033, 16.348], [3.029, 1.426, 18.887], [2.896, 9.99, 17.015], [4.398, 8.258, 16.545], [8.177, 5.273, 15.631], [0.221, 7.567, 12.116], [3.249, 4.666, 12.786], [4.846, 1.352, 10.35], [1.281, 9.403, 17.162], [0.79, 2.967, 18.345], [7.103, 7.271, 13.982], [6.888, 1.218, 12.125], [7.756, 6.842, 15.55], [6.602, 7.24, 16.832]]}, "structure_after_r2SCAN": {"cell_angstrom": [10.5, 10.5, 30.0], "elements": "O O Si O O O O O O Si Si Si Si O O Si O Si O O O Si Si O O Si O O Si O O O O Si O Si Si O O Si O O O O O O O O Si O O O Si O O O O Si Si Si Si O Si Si O O O O O Si O O Hf O O Hf O Hf Hf O O O Hf Hf O O Hf O Hf O Hf O O O Hf O Hf O O O O O Hf O O O O O O O O O O O O O O O O Hf O O Hf Hf O O O Hf O O Hf Hf O O O Hf O O Hf Hf O Hf Hf Hf V O O Y O Y O O V O O Y O Y O O O O V O O O V O", "tags": "110010010100100011101110111010101001111001101001011001010110000100111010212121212121211122222212111112212222111211112111111211222211222212212122111111111111111111111111", "positions_angstrom": [[0.132, 4.634, 11.982], [4.268, 8.676, 10.025], [0.344, 5.976, 6.371], [9.718, 9.804, 5.56], [4.955, 4.605, 10.609], [4.152, 6.838, 8.058], [7.251, 0.693, 5.444], [0.198, 4.671, 15.348], [0.529, 8.757, 7.678], [7.272, 8.393, 12.94], [0.458, 9.596, 9.05], [3.5, 6.407, 6.631], [3.905, 5.369, 11.58], [6.832, 5.11, 6.921], [0.654, 3.058, 8.103], [5.507, 4.121, 6.79], [7.055, 0.048, 9.86], [9.532, 7.866, 10.945], [7.38, 5.225, 9.245], [6.113, 8.684, 8.064], [2.513, 2.378, 9.842], [6.132, 4.128, 9.564], [-0.061, 6.14, 15.933], [4.323, 5.068, 6.174], [3.064, 8.501, 12.29], [2.938, 9.166, 10.837], [1.439, 2.681, 13.061], [5.189, 3.599, 8.298], [0.984, 2.103, 9.359], [5.562, 2.706, 5.918], [8.471, 1.817, 15.702], [8.28, 10.356, 7.647], [8.152, 9.605, 13.551], [6.818, 10.139, 8.33], [4.544, 0.043, 5.528], [3.493, 1.603, 10.912], [2.975, 3.11, 13.437], [5.76, 8.886, 12.598], [9.687, 9.169, 10.006], [5.759, 1.071, 6.081], [3.595, 9.379, 7.678], [2.433, 5.872, 10.818], [6.955, 2.838, 10.084], [9.48, 6.137, 7.301], [6.206, 1.415, 14.585], [8.721, 3.647, 7.651], [3.735, 7.748, 5.669], [1.644, 8.847, 9.918], [0.486, 8.895, 6.044], [0.092, 2.378, 10.685], [10.063, 6.507, 10.064], [1.92, 6.02, 6.849], [4.563, 8.34, 8.482], [9.354, 2.365, 12.981], [1.916, 9.595, 5.599], [4.735, 6.601, 12.124], [0.292, 7.362, 5.475], [4.453, 7.959, 12.982], [6.462, 1.375, 10.596], [8.717, 0.44, 6.176], [3.476, 9.358, 6.05], [0.119, 4.393, 5.892], [10.071, 3.192, 6.886], [0.108, 2.944, 12.222], [9.642, 1.796, 6.174], [0.574, 0.648, 8.674], [2.72, 0.222, 11.125], [9.782, 5.697, 17.356], [3.818, 2.227, 12.352], [8.234, 5.179, 7.788], [8.091, 7.836, 11.605], [5.866, 0.78, 7.677], [6.252, 4.97, 23.058], [4.249, 7.77, 14.53], [4.503, 6.084, 22.767], [6.334, 6.051, 19.229], [6.25, 3.597, 24.53], [4.389, 3.264, 20.398], [1.004, 2.306, 24.158], [9.826, 7.487, 20.767], [2.754, 3.597, 24.528], [8.033, 7.193, 19.003], [8.003, 7.557, 24.154], [7.989, 1.077, 13.669], [1.005, 8.812, 22.571], [9.76, -0.498, 20.931], [7.938, 3.335, 20.422], [9.689, 4.694, 20.905], [2.751, 4.97, 23.055], [2.752, 8.847, 24.53], [9.753, -0.276, 23.054], [9.752, 3.6, 24.53], [2.753, 1.156, 24.584], [6.253, 6.406, 24.582], [1.013, 8.661, 20.492], [1.004, 3.561, 22.574], [9.73, 6.045, 19.335], [6.164, 2.19, 20.523], [6.243, 7.436, 20.711], [6.263, 0.484, 17.093], [8.049, 4.653, 18.887], [8.001, 3.562, 22.575], [8.003, 2.306, 24.157], [0.818, -0.513, 18.919], [9.753, 1.158, 24.582], [2.752, 6.406, 24.58], [4.503, 0.835, 22.767], [9.753, 6.409, 24.582], [6.278, -0.536, 20.917], [-0.115, 9.631, 16.607], [1.053, 4.849, 19.102], [8.001, 8.811, 22.57], [9.71, 2.155, 20.735], [4.652, -0.56, 18.97], [0.92, 7.444, 18.707], [2.749, -0.56, 20.862], [8.002, 6.086, 22.766], [2.58, 2.205, 20.416], [2.837, 4.702, 20.897], [6.298, 0.667, 19.163], [2.719, 7.441, 20.571], [8.038, 2.009, 18.724], [9.659, 0.78, 19.261], [6.252, -0.279, 23.057], [4.334, 2.143, 18.532], [6.326, 4.741, 20.865], [9.752, 8.85, 24.523], [1.004, 7.556, 24.154], [4.502, 8.808, 22.573], [1.004, 0.838, 22.767], [8.014, 8.595, 20.493], [0.917, 3.329, 20.416], [4.504, 3.559, 22.572], [6.253, 1.156, 24.583], [6.253, 8.847, 24.529], [4.503, 7.554, 24.156], [4.582, 7.241, 18.846], [8.002, 0.837, 22.766], [2.752, -0.279, 23.058], [2.801, 5.948, 19.196], [1.002, 6.086, 22.765], [4.509, 8.598, 20.466], [9.752, 4.972, 23.058], [4.504, 2.305, 24.156], [0.753, 6.043, 11.273], [3.35, 3.008, 14.968], [9.144, 7.042, 15.386], [4.062, 3.726, 16.896], [3.177, 5.747, 17.138], [9.494, 3.53, 16.904], [8.016, -0.503, 19.025], [1.102, 7.272, 16.08], [6.748, 1.78, 16.143], [4.575, 4.696, 18.978], [6.164, 3.268, 16.675], [2.793, 0.583, 18.88], [2.632, 9.297, 17.104], [4.174, 7.592, 16.614], [7.833, 4.774, 15.323], [0.227, 7.491, 12.103], [3.251, 4.61, 12.832], [4.894, 1.32, 10.224], [1.022, 8.686, 17.223], [0.373, 2.276, 18.417], [7.02, 7.085, 13.886], [6.886, 1.256, 12.106], [7.531, 6.36, 15.423], [6.358, 6.604, 16.73]]}, "run_times": ["melt and quench of 2 cells with the learned potential PET-MAD, 64 runs (168 atoms): 2,280 to 5,525 s each on 4 vCPUs (AMD EPYC, Intel Xeon).", "r²SCAN relaxation, 128 runs (168 atoms): 89 to 735 s each on 16 vCPUs (AMD EPYC, Intel Xeon).", "HSE06 single point, 4 runs (168 atoms): 454 to 712 s each on 16 vCPUs (AMD EPYC)."]}